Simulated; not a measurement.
{"formula": "La3ThN4", "space_group": "Cmmm", "property": "electric field gradients and quadrupole couplings", "method": {"name": "r²SCAN", "program": "dft", "known_error": "In our tests on 74 crystals, 83 quadrupole couplings of various elements lay typically 10% from the measured ones, and within 25% four times in five, though small ones can be far off."}, "notes": ["The gradients are for atoms at rest. Vzz is the tensor's principal value of largest size. A coupling is the size of eQVzz/h, for the isotope's tabulated quadrupole moment Q (Stone, IAEA, INDC(NDS)-0833, 2021). A site's number counts its element's sites in the structure's order.", "Spin–orbit coupling is left out, which can move the gradients at and beside Th. In our tests it moved some heavy elements' by next to nothing, and Bi's in Bi₂Se₃ by over half.", "We haven't compared a gradient at Th with measurement, so the known error doesn't cover it."], "caution": "Some of these results are doubtful; see the notes after them.", "structure": {"cell": {"a": 7.452, "b": 10.519, "c": 3.722}, "sites": [["La", "2a", 0, 0, 0], ["La", "4f", 0.25, 0.25, 0.5], ["Th", "2b", 0.5, 0, 0], ["N", "4h", 0.2653, 0, 0.5], ["N", "4i", 0, 0.2596, 0]], "relaxed_in": "r²SCAN", "starting_structure": "a calculated one from the Alexandria database"}, "values": {"sites": {"La1": {"Vzz_1e21_V_per_m2": -3.13, "asymmetry": 1.0, "isotope": "139La", "quadrupole_coupling_size_MHz": 15.6, "highest_NQR_line_MHz": 2.99}, "La2": {"Vzz_1e21_V_per_m2": 5.46, "asymmetry": 0.93, "isotope": "139La", "quadrupole_coupling_size_MHz": 27.2, "highest_NQR_line_MHz": 5.28}, "Th": {"Vzz_1e21_V_per_m2": 11.7, "asymmetry": 0.11, "isotope": "229Th", "quadrupole_coupling_size_MHz": 883, "highest_NQR_line_MHz": 264}, "N1": {"Vzz_1e21_V_per_m2": -0.21, "asymmetry": 0.57, "Vzz_axis": "along b (towards a neighbouring La)", "isotope": "14N", "quadrupole_coupling_size_MHz": 0.103, "highest_NQR_line_MHz": 0.092}, "N2": {"Vzz_1e21_V_per_m2": -0.07, "asymmetry": 0.24, "Vzz_axis": "along c", "isotope": "14N", "quadrupole_coupling_size_MHz": 0.037, "highest_NQR_line_MHz": 0.03}}}, "ground_state": {"method": "r²SCAN", "program": "dft", "energy_above_hull_meV_per_atom": 7, "magnetic_order": "none"}, "notes_on_the_results": {"notes": ["At N2, a coarser mesh of k-points changes the gradient by 11%.", "By Löwdin's projections, N1's p orbital along the axis of Vzz holds 1.38 electrons, and the two across it 1.38 each on average; N2's p orbital along the axis of Vzz holds 1.38 electrons, and the two across it 1.38 each on average. These counts move charge from anions to cations, so they compare only between sites with like neighbours, and to about 0.03 electron. In our tests an imbalance of under 0.2 electron followed the gradient poorly.", "At La1, La2 and Th, a coarser mesh of k-points may change the gradient by up to a quarter, or by 0.04 × 10²¹ V/m² where it is small.", "Where the asymmetry is near 1, Vzz's sign and axis say little.", "The remaining notes are on the crystal's structure and ground state.", "The crystal lies 7 meV per atom above another structure of this formula, one built by analogy with a form of La₃UN₄, in space group P2/c."]}, "run_times": {"this_property": ["r²SCAN single point with electric field gradients, 2 runs (8 atoms): 10 s (2,662 k-points) and 15 s (1,296 k-points) on 16 vCPUs.", "r²SCAN single point (8 atoms, 600 k-points): 27 s on 4 vCPUs (Intel Xeon).", "Together these used 8.5 vCPU-minutes."]}}